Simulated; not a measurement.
{"material": "amorphous SiO₂/largely crystalline HfO₂ with an oxide layer of 50% Ge and 50% Sr", "family": "dipole layers between amorphous silica and largely crystalline hafnia", "design": {"dopant": "Ge", "codopant": "Sr", "share": 50}, "added_cations_1e14_per_cm2": {"Ge": 3.63, "Sr": 3.63}, "method": "Learned potentials made this structure. NEP89 quenched the two films, and PET-MAD relaxed them, and then, with every mass set to 25 u, melted the middle of the stack at 5000 K, held it at 3200 K for 4.5 ps, cooled it to 1400 K in 9 ps and then to 100 K, and relaxed it. r²SCAN at 500 eV (PAW, Γ point, dipole correction) then relaxed it for up to 12 steps, towards 0.12 eV/Å. Atoms tagged 0 stayed where the potentials put them, and those tagged 2 moved as one body. The undoped stacks' and crystalline oxides' values were calculated beforehand in the DFT code, with the same PAW files. A threshold shift is the vacuum step of a blank, which is the same stack with a layer of HfO₂, less this stack's.", "check_against_measurements": "This method missed its check: for six elements, differences between mean shifts were 0.32 V off, where 0.25 was allowed and predicting no change gives 0.44. That supports a large change's direction, and not its size. The other quantities are unchecked. No measured shift was compared for Ge. Measured with Sr alone, in other stacks: the most negative of five caps of unknown dose (Kirsch et al., Applied Physics Letters, 2008), whose shifts were 0.25 to 0.6 V in size (Sivasubramani et al., VLSI Symposium 2007).", "limits": "There is no silicon channel, gate metal or fixed charge, and the layer was put at the interface by hand. The potentials have no explicit long-range electrostatics. PET-MAD's energies favour large dipoles more than r²SCAN's do, so it probably exaggerates differences between layers. The slab's free faces can set its gap. The melt's height is fixed by an assumed volume for each oxide, which the added thickness mostly repeats.", "note": "This is one small glass. Its step scatters from glass to glass by 0.6 to 1.2 V, depending on the layer, so only the mean of many is a prediction. A state's shares are as the DFT code divides it among the atoms, and another division would give other shares.", "zero_of_the_shifts": "The blank only adds HfO₂ to HfO₂, which should shift nothing, yet its vacuum step lies 0.26 ± 0.05 V from that of the stack with no layer, for an unknown cause. So the zero of these shifts is unsure by about that much, and those from the blank were mostly more negative than the measured ones.", "threshold_shift_of_all_cells_V": {"mean": -0.64, "standard_error": 0.074, "cells": 128, "mean_from_the_stack_with_no_layer": -0.375}, "r2SCAN": {"vacuum_step_hafnia_less_silica_eV": -0.99, "slab_gap_eV": 3.494, "highest_filled_state_shares": {"O": 0.94, "Si": 0.04, "Hf": 0.0, "Ge": 0.0, "Sr": 0.01}, "lowest_empty_state_shares": {"O": 0.64, "Si": 0.06, "Hf": 0.04, "Ge": 0.19, "Sr": 0.07}, "threshold_shift_V": -0.835, "largest_force_left_eV_per_angstrom": 0.103, "dopants": {"Ge": {"effective_coordination_number": 3.99, "oxygen_bond_angstrom": 1.764, "share_of_its_oxygens_on_Si": 0.43, "share_of_its_oxygens_on_Hf": 0.36}, "Sr": {"effective_coordination_number": 4.27, "oxygen_bond_angstrom": 2.438, "share_of_its_oxygens_on_Si": 0.29, "share_of_its_oxygens_on_Hf": 0.71}}, "Si_O_Si_bridges": 43, "oxygens_on_one_Si": 10, "O_O_bonds": 0}, "structure_from_the_learned_potentials": {"cell_angstrom": [10.5, 10.5, 29.0], "elements": "O Si O O O O O O Si Si O O O Si O O O Si O O Si O O O Si Si O Si Si Si Si O O O O O O Si Si O Si O Si O O O O O Si Si O O O Si O O O Si O O Si O Si O O Si Si O O O O O Hf O O O Hf O O O O O O O O O Hf O Hf O O O O O O O Hf O O O O O Hf O Hf O O O Hf O Hf Hf Hf O O O Hf O Hf Hf O O O Hf Hf O Hf O Hf O O Hf O O O Hf O Hf Hf Hf O Hf O O O Ge O Sr O O O Ge O O Ge Sr O Sr O O Sr O Ge O", "tags": "11000011000111110101000110110001100010001001010111000100100101010110100021211122221122221212212211122111121222221212111121122122212211111212211111111111111111111111", "positions_angstrom": [[1.018, 5.04, 11.183], [0.692, 1.291, 9.208], [7.84, 9.416, 5.647], [8.157, 5.403, 7.436], [1.144, 0.239, 5.894], [3.814, 4.537, 5.634], [7.359, 8.937, 10.288], [7.112, 0.863, 9.491], [5.002, 1.686, 6.169], [2.759, 5.348, 6.597], [5.724, 2.92, 5.423], [5.335, 0.49, 12.275], [4.898, 9.946, 9.979], [4.629, 9.67, 11.551], [9.846, 1.476, 14.28], [6.059, 5.967, 12.345], [7.448, 3.324, 8.945], [7.374, 6.404, 13.126], [1.737, 1.59, 8.016], [3.048, 9.749, 11.953], [8.158, 5.497, 5.809], [0.932, 2.723, 5.696], [3.029, 6.828, 6.015], [9.278, 4.707, 9.927], [8.614, 8.609, 11.266], [9.995, 9.21, 8.699], [9.886, 8.518, 10.208], [10.426, 3.968, 10.89], [6.322, 9.556, 6.213], [4.019, 7.942, 6.631], [8.679, 4.283, 8.487], [5.124, 5.921, 10.043], [8.445, 7.178, 12.082], [1.177, 5.092, 6.496], [6.14, 9.698, 7.831], [0.122, 8.522, 5.651], [3.227, 1.859, 11.638], [4.744, 5.787, 8.493], [5.435, 4.437, 5.878], [9.903, 0.354, 8.749], [4.816, 6.599, 11.535], [5.652, 0.36, 5.553], [0.051, 3.935, 6.274], [9.862, 3.389, 12.361], [9.838, 3.474, 7.668], [5.35, 2.525, 10.312], [8.956, 8.503, 7.687], [1.622, 0.289, 10.095], [2.214, 0.607, 11.54], [6.314, 2.204, 9.046], [4.578, 7.365, 8.068], [5.369, 8.294, 5.799], [9.338, 4.465, 5.32], [0.005, 3.008, 13.804], [8.583, 6.984, 5.409], [2.973, 9.179, 6.54], [0.299, 2.579, 10.071], [1.333, 9.26, 6.497], [5.412, 1.902, 7.714], [5.219, 3.089, 12.864], [9.041, 8.372, 6.065], [3.4, 6.337, 12.122], [1.845, 1.586, 6.396], [8.982, 9.788, 12.353], [5.596, 4.886, 7.44], [4.839, 2.006, 11.748], [6.412, 9.922, 9.384], [3.397, 1.702, 5.986], [5.188, 8.207, 11.814], [3.217, 5.222, 8.18], [0.969, 8.95, 8.054], [6.674, 5.241, 5.179], [6.433, 7.74, 23.394], [0.439, 6.908, 15.192], [10.389, 6.001, 23.768], [9.356, 8.155, 17.943], [7.941, 9.561, 18.342], [1.823, 4.142, 19.268], [2.331, 9.497, 23.815], [5.136, 9.489, 23.764], [2.649, 4.242, 21.991], [10.43, 4.253, 21.805], [3.973, 9.398, 20.139], [9.461, 2.561, 20.186], [2.331, 5.991, 23.809], [7.905, 0.743, 22.004], [6.431, 0.74, 23.391], [7.577, 9.494, 23.821], [10.291, 4.329, 19.556], [10.436, 0.744, 21.808], [9.133, 9.478, 20.163], [10.381, 2.504, 23.759], [2.655, 0.742, 22.0], [1.962, 7.51, 19.34], [5.186, 7.734, 21.806], [7.908, 7.747, 22.01], [2.611, 5.824, 18.457], [0.865, 9.298, 13.914], [6.56, 0.582, 17.821], [5.179, 4.239, 21.798], [2.325, 2.496, 23.81], [4.115, 7.566, 18.004], [5.441, 0.77, 19.543], [9.411, 6.039, 20.21], [10.266, 5.357, 16.425], [10.438, 7.758, 21.815], [1.195, 1.716, 18.508], [7.902, 4.248, 21.998], [3.769, 5.991, 22.281], [7.572, 2.493, 23.81], [9.02, 5.997, 22.294], [1.182, 4.246, 23.388], [3.0, 3.938, 15.135], [5.184, 0.736, 21.803], [6.905, 8.532, 16.786], [5.134, 5.985, 23.76], [5.254, 7.637, 19.735], [6.59, 2.566, 15.216], [2.697, 9.256, 18.514], [10.426, 7.765, 19.568], [5.13, 2.492, 23.757], [4.864, 4.762, 14.9], [0.504, 6.039, 18.221], [1.187, 7.747, 23.398], [1.182, 0.746, 23.393], [3.933, 5.946, 20.188], [3.771, 9.492, 22.286], [7.577, 5.99, 23.819], [9.015, 2.497, 22.285], [6.42, 2.572, 19.565], [10.387, 9.505, 23.779], [3.766, 2.493, 22.28], [3.953, 2.442, 20.078], [4.233, 4.369, 18.075], [9.233, 0.529, 18.023], [2.919, 2.544, 18.317], [9.32, 9.159, 15.447], [6.427, 4.241, 23.386], [10.344, 0.782, 19.624], [9.024, 9.497, 22.299], [2.656, 7.745, 22.003], [5.428, 4.248, 19.729], [1.098, 9.698, 19.553], [6.345, 6.0, 19.186], [3.855, 0.592, 18.164], [0.55, 8.601, 15.533], [3.352, 2.406, 16.25], [8.567, 2.218, 16.535], [8.426, 6.203, 16.277], [2.072, 5.033, 16.453], [9.961, 3.872, 15.072], [10.253, 0.038, 13.33], [1.621, 3.226, 13.911], [1.735, 9.122, 16.672], [6.193, 3.842, 14.13], [5.871, 6.132, 16.732], [9.491, 4.015, 17.768], [1.274, 7.079, 12.086], [7.169, 7.492, 14.322], [0.93, 0.938, 12.425], [5.147, 0.713, 15.941], [6.446, 9.309, 19.689], [8.169, 7.859, 15.785], [7.607, 4.904, 13.816]]}, "structure_after_r2SCAN": {"cell_angstrom": [10.5, 10.5, 29.0], "elements": "O Si O O O O O O Si Si O O O Si O O O Si O O Si O O O Si Si O Si Si Si Si O O O O O O Si Si O Si O Si O O O O O Si Si O O O Si O O O Si O O Si O Si O O Si Si O O O O O Hf O O O Hf O O O O O O O O O Hf O Hf O O O O O O O Hf O O O O O Hf O Hf O O O Hf O Hf Hf Hf O O O Hf O Hf Hf O O O Hf Hf O Hf O Hf O O Hf O O O Hf O Hf Hf Hf O Hf O O O Ge O Sr O O O Ge O O Ge Sr O Sr O O Sr O Ge O", "tags": "11000011000111110101000110110001100010001001010111000100100101010110100021211122221122221212212211122111121222221212111121122122212211111212211111111111111111111111", "positions_angstrom": [[1.007, 4.976, 11.226], [0.697, 1.273, 9.199], [7.84, 9.416, 5.647], [8.157, 5.403, 7.436], [1.144, 0.239, 5.894], [3.814, 4.537, 5.634], [7.331, 8.886, 10.25], [7.103, 0.847, 9.501], [5.002, 1.686, 6.169], [2.759, 5.348, 6.597], [5.724, 2.92, 5.423], [5.297, 0.464, 12.249], [4.882, 9.918, 9.959], [4.605, 9.637, 11.526], [9.812, 1.39, 14.206], [6.027, 5.933, 12.343], [7.448, 3.324, 8.945], [7.37, 6.345, 13.093], [1.737, 1.59, 8.016], [3.022, 9.701, 11.915], [8.158, 5.497, 5.809], [0.932, 2.723, 5.696], [3.029, 6.828, 6.015], [9.29, 4.703, 9.917], [8.582, 8.546, 11.226], [9.995, 9.21, 8.699], [9.872, 8.498, 10.191], [10.413, 3.927, 10.88], [6.322, 9.556, 6.213], [4.019, 7.942, 6.631], [8.679, 4.283, 8.487], [5.084, 5.914, 10.051], [8.425, 7.106, 12.018], [1.177, 5.092, 6.496], [6.14, 9.698, 7.831], [0.122, 8.522, 5.651], [3.188, 1.808, 11.582], [4.744, 5.787, 8.493], [5.435, 4.437, 5.878], [9.903, 0.354, 8.749], [4.782, 6.57, 11.552], [5.652, 0.36, 5.553], [0.051, 3.935, 6.274], [9.798, 3.304, 12.299], [9.838, 3.474, 7.668], [5.344, 2.51, 10.3], [8.956, 8.503, 7.687], [1.627, 0.236, 10.039], [2.186, 0.55, 11.494], [6.319, 2.193, 9.045], [4.578, 7.365, 8.068], [5.369, 8.294, 5.799], [9.338, 4.465, 5.32], [-0.031, 2.913, 13.722], [8.583, 6.984, 5.409], [2.973, 9.179, 6.54], [0.311, 2.56, 10.05], [1.333, 9.26, 6.497], [5.412, 1.902, 7.714], [5.116, 3.06, 12.843], [9.041, 8.372, 6.065], [3.382, 6.316, 12.182], [1.845, 1.586, 6.396], [8.912, 9.73, 12.311], [5.596, 4.886, 7.44], [4.794, 1.974, 11.713], [6.401, 9.906, 9.382], [3.397, 1.702, 5.986], [5.167, 8.18, 11.812], [3.217, 5.222, 8.18], [0.969, 8.95, 8.054], [6.674, 5.241, 5.179], [6.321, 7.657, 23.272], [0.374, 6.81, 15.028], [10.278, 5.918, 23.645], [9.227, 8.089, 17.784], [7.812, 9.51, 18.261], [1.724, 4.081, 19.142], [2.219, 9.414, 23.692], [5.024, 9.406, 23.642], [2.538, 4.159, 21.868], [10.318, 4.17, 21.682], [3.849, 9.323, 20.023], [9.354, 2.487, 20.064], [2.22, 5.909, 23.686], [7.794, 0.66, 21.881], [6.32, 0.658, 23.268], [7.466, 9.411, 23.698], [10.195, 4.248, 19.442], [10.325, 0.661, 21.685], [9.02, 9.39, 20.036], [10.27, 2.422, 23.636], [2.544, 0.659, 21.877], [1.856, 7.437, 19.233], [5.075, 7.651, 21.684], [7.796, 7.664, 21.888], [2.516, 5.761, 18.332], [0.843, 9.216, 13.799], [6.441, 0.509, 17.736], [5.067, 4.156, 21.676], [2.214, 2.414, 23.687], [4.013, 7.499, 17.888], [5.309, 0.705, 19.443], [9.308, 5.959, 20.076], [10.196, 5.264, 16.316], [10.326, 7.675, 21.692], [1.082, 1.659, 18.391], [7.79, 4.165, 21.875], [3.658, 5.908, 22.159], [7.461, 2.411, 23.687], [8.908, 5.914, 22.172], [1.07, 4.163, 23.265], [2.962, 3.882, 15.011], [5.073, 0.653, 21.681], [6.822, 8.479, 16.693], [5.023, 5.902, 23.637], [5.144, 7.564, 19.63], [6.535, 2.496, 15.121], [2.602, 9.177, 18.395], [10.314, 7.688, 19.428], [5.019, 2.409, 23.634], [4.837, 4.719, 14.847], [0.408, 5.982, 18.092], [1.076, 7.664, 23.275], [1.071, 0.663, 23.27], [3.826, 5.87, 20.064], [3.66, 9.41, 22.164], [7.466, 5.907, 23.696], [8.904, 2.414, 22.162], [6.294, 2.502, 19.456], [10.276, 9.422, 23.656], [3.654, 2.41, 22.158], [3.829, 2.367, 19.952], [4.131, 4.302, 17.951], [9.118, 0.454, 17.918], [2.807, 2.477, 18.189], [9.3, 9.089, 15.333], [6.316, 4.158, 23.264], [10.236, 0.712, 19.501], [8.912, 9.414, 22.176], [2.545, 7.662, 21.88], [5.312, 4.179, 19.611], [0.967, 9.612, 19.367], [6.238, 5.935, 19.083], [3.737, 0.523, 18.047], [0.507, 8.496, 15.4], [3.281, 2.358, 16.129], [8.529, 2.121, 16.401], [8.373, 6.113, 16.215], [2.0, 4.953, 16.319], [9.92, 3.779, 14.976], [10.207, -0.046, 13.26], [1.582, 3.122, 13.815], [1.698, 8.999, 16.532], [6.159, 3.803, 14.066], [5.783, 6.112, 16.63], [9.433, 3.918, 17.642], [1.224, 7.009, 12.15], [7.203, 7.429, 14.285], [0.877, 0.859, 12.346], [5.066, 0.652, 15.848], [6.32, 9.236, 19.604], [8.166, 7.799, 15.795], [7.595, 4.827, 13.744]]}, "run_times": ["melt and quench of 2 cells with the learned potential PET-MAD, 64 runs (164 atoms): 3,518 to 6,139 s each on 4 vCPUs (AMD EPYC).", "r²SCAN relaxation, 128 runs (164 atoms): 112 to 991 s each on 16 vCPUs (AMD EPYC, Intel Xeon).", "HSE06 single point, 4 runs (164 atoms): 433 to 729 s each on 16 vCPUs (AMD EPYC, Intel Xeon)."]}